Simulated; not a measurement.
{"material": "amorphous Al₂O₃ on InGaSb₂", "family": "amorphous insulators on silicon, germanium and other cubic channels", "design": {"channel": "InGaSb2", "host": "Al", "guest": "Al", "share": 0.2, "nitrogen": 0}, "what": "one periodic stack of amorphous Al₂O₃ and InGaSb₂(001), with two interfaces", "formula": "Al80Ga24In24O132Sb40", "method": "A stack is periodic, with two abrupt interfaces on InGaSb₂(001), and has no native oxide, interlayer, hydrogen or fixed charge. Both of the channel's faces end in Ga and In. The insulator has just enough extra anions to take the electrons of the faces' cut bonds. The channel is an unstrained, ordered cell of eight atoms, and not a random alloy. The insulator was melted and quenched between the faces by the learned potential PET-MAD, with every mass set to 25 u, under restraints that keep the channel whole, its back bonds free of anions, the anions apart and the film unpolarised. Then r²SCAN relaxed it for up to about eight steps at one k-point, with the channel's inner planes held, and lined up the two sides by the potentials at their atoms. The insulator's edges are medians over 6 cells of the glass alone, which PET-MAD quenched and r²SCAN relaxed. They are from PBE0 with 1/ε∞ of exact exchange, in one snapshot of PET-MAD's zero-point and 300 K vibrations. The channel's edges are HSE06's at r²SCAN's lattice, with the valence edge raised as spin–orbit coupling raises r²SCAN's. The code is our DFT code, but for the channel's lattice and spin–orbit shift and the glass's ε∞, which are VASP's.", "check_against_measurements": {"summary": "This method failed its check, against internal photoemission from one group on 12 channels and photoemission from seven groups on silicon. Between channels, a change in the insulator's conduction edge over the channel's valence edge was 0.68 eV off (root mean square), where 0.5 was allowed and predicting no change gives 0.70. A change of insulator was 0.69 eV off for electrons, against 0.64, and 0.87 for holes, against 0.92. Without silica, both were about twice as far off as predicting no change. Against internal photoemission, the conduction edges of insulators other than silica lay 0.5 eV too low on silicon, on average, and 0.5 eV too high on germanium. Barriers for holes were 0.7 eV too high on average, and Al₂O₃'s and HfO₂'s on silicon 0.9 to 2.3 eV too high. Nine of the alloy channels weren't compared, SiGe among them. The channel's gap, which the barrier for electrons subtracts, is unchecked, as are the density, the permittivity and the bonds.", "properties": {}}, "caveats": ["The potential feels no long-range field, and it sets where the ions near the interface end up, and so the interface's dipole. Melting eight pairs again in r²SCAN moved their mean barriers by up to 0.7 eV, and the standard errors leave that out.", "A stack has a gap if r²SCAN gives it over 0.3 eV at its one k-point. The others are averaged in, and the mean is unsound if they are the majority.", "By our own rule, a cell is partly crystallised if its cations' strongest Bragg peak is over half a perfect crystal's. Glassy ones have 0.15 to 0.4 of it, and some lie between.", "The hybrid's gaps of these glasses can miss those of real films by about 2 eV either way. Silica's is 9.9 eV against a measured 8.9 (Afanas'ev and Stesmans, 2000)."], "caution": "Some of these results are doubtful; see the notes after them.", "this_stack": {"electron_barrier_ev": 2.826, "hole_barrier_ev": 4.303, "r2scan_gap_at_one_k_point_ev": 1.111}, "mean_of_all_stacks": {"electron_barrier_ev": 3.011, "hole_barrier_ev": 4.119, "percent_with_a_gap": 90.0}, "partly_crystallised": false, "strongest_bragg_peak_of_the_cations": 0.144, "mean_atom_of_the_channel_faces": {"bonds_to_insulator_anions": 2.0, "bonds_to_insulator_cations": 0.375, "bonds_along_the_face": 0.0, "share_with_under_four_bonds": 0.062}, "largest_force_left_ev_angstrom": 0.155, "quench_ps": 13.8, "structure_from_learned_potential": {"lattice_angstrom": [[12.697, 0.0, 0.0], [0.0, 12.697, 0.0], [0.0, 0.0, 34.04]], "sites_fractional": [["Ga", 0.9727, 0.9857, 0.4657], ["In", 0.2472, 0.25, 0.4581], ["Ga", 0.0279, 0.5342, 0.4739], ["In", 0.2384, 0.7235, 0.4638], ["Ga", 0.5003, 0.0134, 0.4578], ["In", 0.7149, 0.2254, 0.47], ["Ga", 0.5467, 0.4981, 0.4564], ["In", 0.7684, 0.78, 0.474], ["Sb", 0.1109, 0.3866, 0.4197], ["Sb", 0.3853, 0.1326, 0.4128], ["Sb", 0.1173, 0.8764, 0.4229], ["Sb", 0.3905, 0.6151, 0.4195], ["Sb", 0.6368, 0.3626, 0.4112], ["Sb", 0.8777, 0.1314, 0.4214], ["Sb", 0.6214, 0.8729, 0.42], ["Sb", 0.8899, 0.6362, 0.4264], ["Ga", 0.001, 0.252, 0.3738], ["In", 0.2478, 0.9985, 0.3727], ["Ga", 0.0012, 0.752, 0.3747], ["In", 0.2512, 0.4996, 0.3725], ["Ga", 0.5034, 0.2541, 0.3692], ["In", 0.751, 0.0004, 0.3735], ["Ga", 0.5006, 0.7486, 0.3743], ["In", 0.7639, 0.512, 0.3738], ["Sb", 0.1164, 0.125, 0.3264], ["Sb", 0.3836, 0.375, 0.3264], ["Sb", 0.1164, 0.625, 0.3264], ["Sb", 0.3836, 0.875, 0.3264], ["Sb", 0.6164, 0.125, 0.3264], ["Sb", 0.8836, 0.375, 0.3264], ["Sb", 0.6164, 0.625, 0.3264], ["Sb", 0.8836, 0.875, 0.3264], ["Ga", 0.0, 0.0, 0.2798], ["In", 0.25, 0.25, 0.2798], ["Ga", 0.0, 0.5, 0.2798], ["In", 0.25, 0.75, 0.2798], ["Ga", 0.5, 0.0, 0.2798], ["In", 0.75, 0.25, 0.2798], ["Ga", 0.5, 0.5, 0.2798], ["In", 0.75, 0.75, 0.2798], ["Sb", 0.1164, 0.375, 0.2331], ["Sb", 0.3836, 0.125, 0.2331], ["Sb", 0.1164, 0.875, 0.2331], ["Sb", 0.3836, 0.625, 0.2331], ["Sb", 0.6164, 0.375, 0.2331], ["Sb", 0.8836, 0.125, 0.2331], ["Sb", 0.6164, 0.875, 0.2331], ["Sb", 0.8836, 0.625, 0.2331], ["Ga", 0.0, 0.25, 0.1865], ["In", 0.25, 0.0, 0.1865], ["Ga", 0.0, 0.75, 0.1865], ["In", 0.25, 0.5, 0.1865], ["Ga", 0.5, 0.25, 0.1865], ["In", 0.75, 0.0, 0.1865], ["Ga", 0.5, 0.75, 0.1865], ["In", 0.75, 0.5, 0.1865], ["Sb", 0.1164, 0.125, 0.1399], ["Sb", 0.3836, 0.375, 0.1399], ["Sb", 0.1164, 0.625, 0.1399], ["Sb", 0.3836, 0.875, 0.1399], ["Sb", 0.6164, 0.125, 0.1399], ["Sb", 0.8836, 0.375, 0.1399], ["Sb", 0.6164, 0.625, 0.1399], ["Sb", 0.8836, 0.875, 0.1399], ["Ga", 0.9984, 0.0025, 0.093], ["In", 0.2514, 0.25, 0.0908], ["Ga", 0.0063, 0.4953, 0.0945], ["In", 0.2391, 0.7632, 0.0935], ["Ga", 0.508, 0.9929, 0.0922], ["In", 0.7448, 0.2539, 0.0958], ["Ga", 0.4966, 0.5021, 0.0964], ["In", 0.7485, 0.7554, 0.0903], ["Sb", 0.1191, 0.3831, 0.0429], ["Sb", 0.3901, 0.1166, 0.0471], ["Sb", 0.1004, 0.8739, 0.0436], ["Sb", 0.383, 0.6325, 0.0551], ["Sb", 0.6058, 0.3733, 0.051], ["Sb", 0.8789, 0.1365, 0.0497], ["Sb", 0.6241, 0.8822, 0.0396], ["Sb", 0.8881, 0.6159, 0.0496], ["Ga", 0.9644, 0.2866, 0.0039], ["In", 0.2263, 0.0191, 0.003], ["Ga", 0.0037, 0.7087, 0.9957], ["In", 0.2455, 0.5359, 0.0029], ["Ga", 0.522, 0.2314, 0.0037], ["In", 0.7433, 0.0423, 0.9942], ["Ga", 0.4923, 0.7415, 0.0039], ["In", 0.7598, 0.4741, 0.0093], ["O", 0.5107, 0.9867, 0.8423], ["O", 0.8847, 0.8445, 0.8911], ["Al", 0.1356, 0.3052, 0.6124], ["Al", 0.545, 0.7974, 0.6991], ["Al", 0.6463, 0.5792, 0.738], ["Al", 0.9111, 0.947, 0.7696], ["O", 0.5403, 0.5278, 0.9078], ["O", 0.7206, 0.0174, 0.8265], ["O", 0.8681, 0.0182, 0.9491], ["O", 0.8117, 0.4359, 0.6484], ["O", 0.3451, 0.2897, 0.6945], ["O", 0.6313, 0.154, 0.9758], ["O", 0.2359, 0.1291, 0.5039], ["Al", 0.0977, 0.255, 0.7947], ["O", 0.511, 0.4098, 0.4987], ["Al", 0.5854, 0.3826, 0.7312], ["O", 0.924, 0.3879, 0.7149], ["O", 0.5944, 0.1101, 0.4799], ["O", 0.4655, 0.7089, 0.7282], ["O", 0.2884, 0.0544, 0.8416], ["O", 0.1041, 0.4161, 0.577], ["O", 0.6405, 0.0794, 0.7605], ["Al", 0.4909, 0.8773, 0.529], ["Al", 0.5756, 0.2043, 0.9287], ["O", 0.5097, 0.9, 0.9164], ["O", 0.4731, 0.2613, 0.6278], ["O", 0.3769, 0.8458, 0.7852], ["O", 0.6334, 0.3097, 0.898], ["Al", 0.6418, 0.0671, 0.5267], ["O", 0.1555, 0.3474, 0.6916], ["Al", 0.9933, 0.152, 0.8513], ["O", 0.6145, 0.5307, 0.551], ["O", 0.1181, 0.3942, 0.7681], ["O", 0.422, 0.9413, 0.4928], ["O", 0.9554, 0.8743, 0.808], ["Al", 0.1352, 0.2304, 0.9319], ["O", 0.488, 0.4113, 0.8381], ["Al", 0.3777, 0.8423, 0.9296], ["Al", 0.2404, 0.4626, 0.7661], ["O", 0.0132, 0.2005, 0.9651], ["Al", 0.3218, 0.1152, 0.9269], ["Al", 0.6354, 0.5951, 0.9399], ["O", 0.7854, 0.8809, 0.7548], ["O", 0.2264, 0.1472, 0.9641], ["Al", 0.8092, 0.1302, 0.6659], ["Al", 0.3917, 0.4282, 0.524], ["Al", 0.1384, 0.7178, 0.5399], ["Al", 0.9419, 0.8792, 0.5448], ["Al", 0.1423, 0.0782, 0.5366], ["Al", 0.7086, 0.9835, 0.7305], ["Al", 0.9259, 0.1361, 0.7334], ["O", 0.8675, 0.4405, 0.5697], ["Al", 0.4967, 0.1486, 0.5972], ["O", 0.4473, 0.7222, 0.9031], ["Al", 0.4693, 0.2558, 0.6785], ["Al", 0.1686, 0.004, 0.822], ["Al", 0.1045, 0.5375, 0.6053], ["O", 0.1104, 0.9282, 0.8609], ["O", 0.9286, 0.1877, 0.6838], ["Al", 0.8633, 0.4511, 0.9341], ["O", 0.3364, 0.6849, 0.6737], ["Al", 0.5833, 0.4266, 0.8745], ["O", 0.2055, 0.9718, 0.7752], ["O", 0.3911, 0.8187, 0.9792], ["Al", 0.9311, 0.8926, 0.94], ["O", 0.3463, 0.5523, 0.52], ["O", 0.3636, 0.4143, 0.7841], ["Al", 0.1719, 0.9105, 0.9084], ["Al", 0.3001, 0.8191, 0.6799], ["O", 0.9829, 0.5779, 0.6183], ["O", 0.9694, 0.5319, 0.9366], ["O", 0.7202, 0.7268, 0.5296], ["Al", 0.533, 0.0189, 0.8929], ["Al", 0.2981, 0.9134, 0.5972], ["O", 0.0176, 0.0693, 0.514], ["O", 0.1969, 0.5477, 0.6445], ["Al", 0.196, 0.5389, 0.8537], ["O", 0.5216, 0.821, 0.6486], ["O", 0.4662, 0.6308, 0.807], ["O", 0.7407, 0.5096, 0.9475], ["O", 0.2849, 0.5114, 0.7202], ["O", 0.6268, 0.9204, 0.6963], ["Al", 0.778, 0.7531, 0.8795], ["O", 0.49, 0.7325, 0.5255], ["O", 0.2182, 0.884, 0.7129], ["Al", 0.7881, 0.33, 0.558], ["O", 0.9102, 0.2537, 0.5515], ["Al", 0.81, 0.9398, 0.6002], ["Al", 0.4037, 0.5767, 0.7016], ["O", 0.4785, 0.1248, 0.6979], ["O", 0.0724, 0.4639, 0.8579], ["O", 0.0021, 0.9976, 0.7332], ["O", 0.5912, 0.3186, 0.687], ["O", 0.8616, 0.8184, 0.5804], ["O", 0.1517, 0.5958, 0.8988], ["O", 0.3194, 0.5899, 0.9482], ["Al", 0.9864, 0.385, 0.5515], ["Al", 0.2245, 0.2212, 0.6888], ["O", 0.9093, 0.7889, 0.9709], ["O", 0.8887, 0.8932, 0.4963], ["Al", 0.7091, 0.7639, 0.7624], ["Al", 0.754, 0.1453, 0.7897], ["O", 0.2098, 0.1055, 0.7141], ["Al", 0.626, 0.9198, 0.823], ["O", 0.0064, 0.3238, 0.631], ["O", 0.9034, 0.0077, 0.5713], ["O", 0.767, 0.252, 0.65], ["O", 0.5882, 0.1478, 0.5619], ["O", 0.1358, 0.6598, 0.9795], ["O", 0.1106, 0.6402, 0.4962], ["Al", 0.0753, 0.4802, 0.9123], ["Al", 0.2892, 0.2144, 0.5406], ["O", 0.5254, 0.5121, 0.7274], ["Al", 0.6361, 0.5672, 0.6007], ["O", 0.2448, 0.7912, 0.9157], ["O", 0.9853, 0.2779, 0.8283], ["O", 0.9969, 0.4238, 0.5036], ["O", 0.8138, 0.6477, 0.852], ["O", 0.871, 0.3946, 0.885], ["O", 0.4857, 0.2839, 0.9568], ["Al", 0.9633, 0.9161, 0.8552], ["Al", 0.4112, 0.0568, 0.818], ["O", 0.6601, 0.8286, 0.8606], ["O", 0.4076, 0.9075, 0.7014], ["O", 0.4178, 0.0496, 0.7671], ["O", 0.8747, 0.0786, 0.7801], ["O", 0.6147, 0.9346, 0.5332], ["O", 0.5268, 0.2753, 0.7618], ["O", 0.0656, 0.8308, 0.5435], ["O", 0.2057, 0.0013, 0.5746], ["O", 0.5956, 0.6979, 0.5909], ["Al", 0.4638, 0.7443, 0.7797], ["Al", 0.5932, 0.3918, 0.5441], ["O", 0.5991, 0.4815, 0.6364], ["O", 0.1299, 0.3683, 0.9325], ["O", 0.6492, 0.0878, 0.8995], ["Al", 0.899, 0.1184, 0.5389], ["Al", 0.4091, 0.391, 0.618], ["O", 0.6803, 0.7121, 0.9164], ["O", 0.4562, 0.1178, 0.9136], ["Al", 0.7617, 0.3059, 0.8746], ["O", 0.3825, 0.6683, 0.5938], ["O", 0.8695, 0.4556, 0.8011], ["Al", 0.5708, 0.7846, 0.8979], ["Al", 0.8298, 0.3828, 0.7547], ["O", 0.5685, 0.6379, 0.9804], ["O", 0.308, 0.3236, 0.5121], ["O", 0.6749, 0.3452, 0.5875], ["O", 0.7496, 0.2114, 0.8362], ["Al", 0.4304, 0.0171, 0.6686], ["Al", 0.2601, 0.4392, 0.6717], ["O", 0.4555, 0.3945, 0.569], ["O", 0.7609, 0.0245, 0.637], ["O", 0.0869, 0.113, 0.8169], ["Al", 0.482, 0.7639, 0.6041], ["O", 0.6207, 0.6104, 0.4733], ["O", 0.2407, 0.5543, 0.8059], ["Al", 0.2835, 0.1981, 0.8481], ["O", 0.4228, 0.8749, 0.5773], ["O", 0.0336, 0.2222, 0.7494], ["O", 0.5297, 0.0382, 0.6318], ["Al", 0.3273, 0.9308, 0.7506], ["O", 0.7744, 0.1119, 0.5183], ["Al", 0.9538, 0.4077, 0.8409], ["O", 0.8262, 0.1962, 0.9032], ["Al", 0.1403, 0.9959, 0.729], ["Al", 0.6296, 0.942, 0.6422], ["Al", 0.77, 0.5487, 0.8217], ["O", 0.7662, 0.62, 0.6043], ["O", 0.6609, 0.711, 0.7168], ["O", 0.8641, 0.3683, 0.9779], ["Al", 0.8979, 0.3234, 0.6625], ["O", 0.2566, 0.8138, 0.6296], ["O", 0.1708, 0.6472, 0.5827], ["Al", 0.4103, 0.5865, 0.9085], ["O", 0.0466, 0.1593, 0.8985], ["O", 0.699, 0.4501, 0.8482], ["O", 0.7064, 0.3351, 0.5162], ["O", 0.218, 0.2768, 0.8171], ["Al", 0.0529, 0.3471, 0.7257], ["O", 0.5959, 0.8255, 0.7843], ["O", 0.269, 0.3647, 0.6219], ["O", 0.4182, 0.1983, 0.8278], ["Al", 0.9317, 0.136, 0.9295], ["O", 0.9062, 0.0452, 0.8635], ["O", 0.3223, 0.0142, 0.6355], ["O", 0.1664, 0.1992, 0.5688], ["O", 0.2681, 0.7575, 0.5246], ["Al", 0.6829, 0.368, 0.6409], ["O", 0.8011, 0.0644, 0.7108], ["O", 0.3359, 0.5336, 0.869], ["Al", 0.7651, 0.0948, 0.8686], ["Al", 0.4465, 0.3177, 0.803], ["Al", 0.3923, 0.5216, 0.8197], ["Al", 0.6064, 0.648, 0.5218], ["Al", 0.737, 0.746, 0.5817], ["Al", 0.2489, 0.1113, 0.6068], ["Al", 0.3681, 0.6712, 0.5409], ["O", 0.2947, 0.9746, 0.924], ["Al", 0.2664, 0.6628, 0.6251], ["O", 0.3636, 0.1518, 0.5774], ["O", 0.1847, 0.1878, 0.6409], ["Al", 0.2088, 0.6702, 0.9357], ["O", 0.717, 0.6307, 0.7809], ["O", 0.707, 0.4487, 0.7426], ["O", 0.6931, 0.8659, 0.6069], ["O", 0.0635, 0.9257, 0.9373], ["O", 0.7956, 0.2513, 0.7584], ["Al", 0.5167, 0.1335, 0.7475], ["O", 0.3972, 0.4801, 0.6596], ["O", 0.2561, 0.2077, 0.8973], ["Al", 0.8635, 0.5234, 0.6126]]}, "structure_after_r2scan": {"lattice_angstrom": [[12.697, 0.0, 0.0], [0.0, 12.697, 0.0], [0.0, 0.0, 34.04]], "sites_fractional": [["Ga", 0.9692, 0.9804, 0.466], ["In", 0.2455, 0.2453, 0.4576], ["Ga", 0.0258, 0.5282, 0.4732], ["In", 0.2354, 0.7217, 0.4636], ["Ga", 0.4973, 0.008, 0.4576], ["In", 0.7112, 0.2207, 0.4703], ["Ga", 0.5406, 0.498, 0.4569], ["In", 0.7623, 0.7739, 0.4735], ["Sb", 0.1094, 0.3831, 0.4201], ["Sb", 0.3856, 0.1317, 0.4128], ["Sb", 0.1147, 0.8743, 0.4234], ["Sb", 0.3886, 0.6161, 0.4201], ["Sb", 0.6337, 0.3616, 0.4124], ["Sb", 0.878, 0.1304, 0.4229], ["Sb", 0.6198, 0.8704, 0.4199], ["Sb", 0.8881, 0.6343, 0.4264], ["Ga", 0.999, 0.2501, 0.3735], ["In", 0.2461, 0.9974, 0.3733], ["Ga", 0.9989, 0.7503, 0.3746], ["In", 0.2505, 0.498, 0.3729], ["Ga", 0.5033, 0.2542, 0.3689], ["In", 0.751, 0.0001, 0.3741], ["Ga", 0.4997, 0.7476, 0.3737], ["In", 0.7616, 0.51, 0.3744], ["Sb", 0.1164, 0.125, 0.3264], ["Sb", 0.3836, 0.375, 0.3264], ["Sb", 0.1164, 0.625, 0.3264], ["Sb", 0.3836, 0.875, 0.3264], ["Sb", 0.6164, 0.125, 0.3264], ["Sb", 0.8836, 0.375, 0.3264], ["Sb", 0.6164, 0.625, 0.3264], ["Sb", 0.8836, 0.875, 0.3264], ["Ga", 0.0, 0.0, 0.2798], ["In", 0.25, 0.25, 0.2798], ["Ga", 0.0, 0.5, 0.2798], ["In", 0.25, 0.75, 0.2798], ["Ga", 0.5, 0.0, 0.2798], ["In", 0.75, 0.25, 0.2798], ["Ga", 0.5, 0.5, 0.2798], ["In", 0.75, 0.75, 0.2798], ["Sb", 0.1164, 0.375, 0.2331], ["Sb", 0.3836, 0.125, 0.2331], ["Sb", 0.1164, 0.875, 0.2331], ["Sb", 0.3836, 0.625, 0.2331], ["Sb", 0.6164, 0.375, 0.2331], ["Sb", 0.8836, 0.125, 0.2331], ["Sb", 0.6164, 0.875, 0.2331], ["Sb", 0.8836, 0.625, 0.2331], ["Ga", 0.0, 0.25, 0.1865], ["In", 0.25, 0.0, 0.1865], ["Ga", 0.0, 0.75, 0.1865], ["In", 0.25, 0.5, 0.1865], ["Ga", 0.5, 0.25, 0.1865], ["In", 0.75, 0.0, 0.1865], ["Ga", 0.5, 0.75, 0.1865], ["In", 0.75, 0.5, 0.1865], ["Sb", 0.1164, 0.125, 0.1399], ["Sb", 0.3836, 0.375, 0.1399], ["Sb", 0.1164, 0.625, 0.1399], ["Sb", 0.3836, 0.875, 0.1399], ["Sb", 0.6164, 0.125, 0.1399], ["Sb", 0.8836, 0.375, 0.1399], ["Sb", 0.6164, 0.625, 0.1399], ["Sb", 0.8836, 0.875, 0.1399], ["Ga", 0.996, 0.0044, 0.0931], ["In", 0.2508, 0.2503, 0.091], ["Ga", 0.0056, 0.4957, 0.0946], ["In", 0.2393, 0.7634, 0.0938], ["Ga", 0.5076, 0.9931, 0.0922], ["In", 0.7442, 0.2545, 0.0956], ["Ga", 0.4951, 0.5032, 0.0964], ["In", 0.7484, 0.7557, 0.0903], ["Sb", 0.1179, 0.3829, 0.0425], ["Sb", 0.3914, 0.1195, 0.0468], ["Sb", 0.1007, 0.8765, 0.0438], ["Sb", 0.3814, 0.6324, 0.0544], ["Sb", 0.6055, 0.376, 0.0504], ["Sb", 0.8778, 0.1367, 0.0487], ["Sb", 0.6226, 0.8816, 0.0391], ["Sb", 0.8885, 0.6175, 0.0495], ["Ga", 0.9636, 0.2878, 0.0036], ["In", 0.2285, 0.0212, 0.0046], ["Ga", 0.0043, 0.7193, 0.9976], ["In", 0.2408, 0.5384, 0.0034], ["Ga", 0.521, 0.236, 0.003], ["In", 0.7387, 0.0429, 0.9944], ["Ga", 0.4893, 0.7431, 0.0033], ["In", 0.7601, 0.4763, 0.0092], ["O", 0.5059, 0.9844, 0.8423], ["O", 0.8782, 0.842, 0.8913], ["Al", 0.128, 0.2991, 0.6128], ["Al", 0.5399, 0.7924, 0.699], ["Al", 0.6397, 0.5748, 0.7376], ["Al", 0.9059, 0.9418, 0.7694], ["O", 0.5348, 0.5245, 0.9075], ["O", 0.7147, 0.0159, 0.8261], ["O", 0.863, 0.0171, 0.9489], ["O", 0.8075, 0.4325, 0.6488], ["O", 0.3388, 0.2813, 0.694], ["O", 0.6279, 0.1549, 0.9754], ["O", 0.2287, 0.1249, 0.5036], ["Al", 0.0922, 0.2504, 0.7942], ["O", 0.5057, 0.4078, 0.4989], ["Al", 0.5788, 0.3785, 0.7306], ["O", 0.9176, 0.3825, 0.715], ["O", 0.5907, 0.1052, 0.4795], ["O", 0.4593, 0.7059, 0.7283], ["O", 0.2823, 0.0507, 0.8411], ["O", 0.0979, 0.4104, 0.5771], ["O", 0.6357, 0.0752, 0.7598], ["Al", 0.4825, 0.8725, 0.5285], ["Al", 0.5709, 0.2025, 0.9283], ["O", 0.5044, 0.897, 0.916], ["O", 0.4649, 0.254, 0.6278], ["O", 0.373, 0.8416, 0.7857], ["O", 0.628, 0.3064, 0.8969], ["Al", 0.6355, 0.0627, 0.5268], ["O", 0.1493, 0.3401, 0.6913], ["Al", 0.9876, 0.1491, 0.8512], ["O", 0.6092, 0.5265, 0.5516], ["O", 0.1114, 0.3901, 0.7675], ["O", 0.415, 0.9353, 0.4914], ["O", 0.9495, 0.8709, 0.8082], ["Al", 0.1298, 0.2279, 0.9313], ["O", 0.4822, 0.4072, 0.8377], ["Al", 0.3721, 0.8404, 0.9291], ["Al", 0.2347, 0.4571, 0.7661], ["O", 0.0085, 0.201, 0.9644], ["Al", 0.316, 0.1129, 0.9264], ["Al", 0.6299, 0.5918, 0.9396], ["O", 0.781, 0.8755, 0.7541], ["O", 0.2204, 0.1442, 0.9633], ["Al", 0.8033, 0.1261, 0.6655], ["Al", 0.3859, 0.4242, 0.5241], ["Al", 0.1339, 0.7127, 0.5394], ["Al", 0.9373, 0.8751, 0.5445], ["Al", 0.1366, 0.0721, 0.5367], ["Al", 0.7038, 0.9786, 0.7302], ["Al", 0.9206, 0.1294, 0.7327], ["O", 0.8606, 0.4357, 0.5701], ["Al", 0.4895, 0.1424, 0.597], ["O", 0.4417, 0.7192, 0.9025], ["Al", 0.464, 0.2489, 0.6786], ["Al", 0.1623, 0.9999, 0.822], ["Al", 0.0998, 0.5323, 0.6049], ["O", 0.104, 0.9252, 0.8609], ["O", 0.923, 0.1827, 0.6834], ["Al", 0.8589, 0.4495, 0.9336], ["O", 0.3318, 0.6771, 0.6735], ["Al", 0.5774, 0.4236, 0.8741], ["O", 0.1998, 0.9652, 0.7755], ["O", 0.3858, 0.8173, 0.9787], ["Al", 0.9247, 0.8908, 0.9404], ["O", 0.3398, 0.5481, 0.5192], ["O", 0.3588, 0.4107, 0.7836], ["Al", 0.1665, 0.908, 0.9084], ["Al", 0.2952, 0.8109, 0.6807], ["O", 0.9787, 0.5738, 0.6176], ["O", 0.9644, 0.5306, 0.935], ["O", 0.7162, 0.7234, 0.5296], ["Al", 0.5279, 0.0165, 0.8931], ["Al", 0.2918, 0.9079, 0.5979], ["O", 0.0123, 0.0638, 0.5139], ["O", 0.1918, 0.5416, 0.6441], ["Al", 0.1916, 0.5372, 0.8533], ["O", 0.5163, 0.8149, 0.6484], ["O", 0.4621, 0.6259, 0.8066], ["O", 0.7361, 0.5071, 0.9471], ["O", 0.2785, 0.5042, 0.7198], ["O", 0.6209, 0.9162, 0.696], ["Al", 0.7721, 0.7504, 0.8793], ["O", 0.4837, 0.7277, 0.5251], ["O", 0.2128, 0.8756, 0.7134], ["Al", 0.7808, 0.3253, 0.5589], ["O", 0.9032, 0.2491, 0.5516], ["Al", 0.8063, 0.935, 0.6006], ["Al", 0.398, 0.5689, 0.7013], ["O", 0.4753, 0.1184, 0.6977], ["O", 0.067, 0.4628, 0.8566], ["O", 0.997, 0.9912, 0.7329], ["O", 0.5844, 0.3146, 0.6863], ["O", 0.8575, 0.8144, 0.5801], ["O", 0.1472, 0.5936, 0.898], ["O", 0.3135, 0.5882, 0.9478], ["Al", 0.9792, 0.3801, 0.552], ["Al", 0.2181, 0.2133, 0.689], ["O", 0.903, 0.7873, 0.9714], ["O", 0.8851, 0.8872, 0.4956], ["Al", 0.704, 0.7593, 0.7621], ["Al", 0.7486, 0.141, 0.7896], ["O", 0.2052, 0.0968, 0.7139], ["Al", 0.6208, 0.9174, 0.8229], ["O", 0.9992, 0.3191, 0.6309], ["O", 0.8987, 0.0025, 0.5711], ["O", 0.7606, 0.2485, 0.6505], ["O", 0.5796, 0.1445, 0.5612], ["O", 0.1312, 0.6604, 0.9791], ["O", 0.1073, 0.6367, 0.4952], ["Al", 0.0701, 0.4782, 0.9113], ["Al", 0.2815, 0.2099, 0.5406], ["O", 0.5188, 0.5079, 0.7266], ["Al", 0.632, 0.5643, 0.6013], ["O", 0.2397, 0.789, 0.9149], ["O", 0.9809, 0.2749, 0.828], ["O", 0.99, 0.4218, 0.5043], ["O", 0.8082, 0.6463, 0.851], ["O", 0.8658, 0.3922, 0.8842], ["O", 0.4824, 0.2847, 0.9559], ["Al", 0.957, 0.9131, 0.8554], ["Al", 0.4055, 0.0521, 0.8179], ["O", 0.6554, 0.8276, 0.8607], ["O", 0.4018, 0.9019, 0.7014], ["O", 0.4122, 0.0447, 0.767], ["O", 0.8681, 0.0734, 0.7789], ["O", 0.6058, 0.9304, 0.5327], ["O", 0.5201, 0.2707, 0.761], ["O", 0.061, 0.826, 0.5428], ["O", 0.1999, 0.9956, 0.5748], ["O", 0.5907, 0.6943, 0.5899], ["Al", 0.4594, 0.7403, 0.7798], ["Al", 0.5868, 0.388, 0.5446], ["O", 0.598, 0.4818, 0.6382], ["O", 0.1245, 0.3658, 0.9308], ["O", 0.6444, 0.085, 0.8994], ["Al", 0.8933, 0.1135, 0.5388], ["Al", 0.4005, 0.3827, 0.6179], ["O", 0.6745, 0.7078, 0.9153], ["O", 0.4513, 0.1158, 0.9138], ["Al", 0.7565, 0.3036, 0.874], ["O", 0.3775, 0.6629, 0.5935], ["O", 0.8631, 0.4521, 0.8006], ["Al", 0.5652, 0.7816, 0.8976], ["Al", 0.8226, 0.3785, 0.7546], ["O", 0.5631, 0.6379, 0.9795], ["O", 0.3043, 0.3182, 0.5117], ["O", 0.6678, 0.3423, 0.5884], ["O", 0.7457, 0.2089, 0.8357], ["Al", 0.4258, 0.011, 0.6688], ["Al", 0.2537, 0.4323, 0.6717], ["O", 0.4483, 0.3903, 0.5692], ["O", 0.7541, 0.0225, 0.6357], ["O", 0.081, 0.1092, 0.8167], ["Al", 0.4766, 0.759, 0.6038], ["O", 0.618, 0.6082, 0.474], ["O", 0.2359, 0.5503, 0.8053], ["Al", 0.2778, 0.1941, 0.8472], ["O", 0.4151, 0.8689, 0.577], ["O", 0.0275, 0.2168, 0.7491], ["O", 0.5235, 0.0319, 0.6311], ["Al", 0.3222, 0.9253, 0.751], ["O", 0.7686, 0.1056, 0.5187], ["Al", 0.9488, 0.4049, 0.8402], ["O", 0.8213, 0.1945, 0.9028], ["Al", 0.1352, 0.9878, 0.7294], ["Al", 0.6244, 0.9373, 0.6421], ["Al", 0.7641, 0.5459, 0.8215], ["O", 0.7625, 0.6164, 0.6039], ["O", 0.6548, 0.7066, 0.7165], ["O", 0.8618, 0.3688, 0.9778], ["Al", 0.8912, 0.3188, 0.6628], ["O", 0.2518, 0.8075, 0.6301], ["O", 0.167, 0.6415, 0.5822], ["Al", 0.405, 0.5836, 0.9084], ["O", 0.0408, 0.1556, 0.8982], ["O", 0.693, 0.4478, 0.8478], ["O", 0.699, 0.3289, 0.5171], ["O", 0.2142, 0.2714, 0.8151], ["Al", 0.0466, 0.3414, 0.7255], ["O", 0.5917, 0.8222, 0.7842], ["O", 0.261, 0.3575, 0.6217], ["O", 0.4125, 0.1939, 0.8272], ["Al", 0.9262, 0.1352, 0.9298], ["O", 0.9, 0.0424, 0.8627], ["O", 0.3176, 0.0099, 0.6355], ["O", 0.1591, 0.193, 0.5687], ["O", 0.2634, 0.7535, 0.5243], ["Al", 0.6777, 0.3659, 0.6418], ["O", 0.7966, 0.0575, 0.7096], ["O", 0.3309, 0.5306, 0.8686], ["Al", 0.7599, 0.0926, 0.8684], ["Al", 0.4405, 0.3136, 0.8026], ["Al", 0.387, 0.5175, 0.8194], ["Al", 0.6018, 0.6447, 0.5228], ["Al", 0.7331, 0.7421, 0.5817], ["Al", 0.2425, 0.106, 0.6069], ["Al", 0.3622, 0.6661, 0.5408], ["O", 0.2898, 0.9723, 0.9229], ["Al", 0.262, 0.6566, 0.6253], ["O", 0.3565, 0.1471, 0.5771], ["O", 0.1766, 0.181, 0.6409], ["Al", 0.2032, 0.6685, 0.9351], ["O", 0.7107, 0.6256, 0.7802], ["O", 0.7005, 0.4446, 0.7416], ["O", 0.6903, 0.8601, 0.6078], ["O", 0.0573, 0.9211, 0.937], ["O", 0.7878, 0.2472, 0.758], ["Al", 0.5114, 0.1282, 0.7475], ["O", 0.3911, 0.4719, 0.6591], ["O", 0.2502, 0.2048, 0.8964], ["Al", 0.8589, 0.5191, 0.6129]]}, "definitions": "The barrier for holes is the channel's valence edge less the insulator's, and that for electrons is the insulator's conduction edge less the channel's. By our own rule, the glass's valence edge passes over one filled level for every 20 anions, which in oxides usually puts it 0.2 to 0.7 eV under the highest, and with nitrogen can put it further. Its conduction edge passes over up to as many empty levels that are spread over fewer than ten atoms.", "notes_on_the_results": {"caveats": ["The channel has next to no gap in this calculation, and any that the real one has would lower the barrier for electrons."]}, "run_times": ["r²SCAN and HSE06 on the channel's crystal in our DFT code (8 atoms): 296 s on 16 vCPUs (Intel Xeon).", "melt, quench and vibrations of the glass with PET-MAD, 6 runs (125 atoms): 1,840 to 2,189 s each on 4 vCPUs (Intel Xeon).", "r²SCAN relaxation of the glass in our DFT code, 6 runs (125 atoms): 111 to 282 s each on 16 vCPUs (AMD EPYC, Intel Xeon).", "levels of the glass in our DFT code, once with HSE06 and twice with dielectric-dependent PBE0, 6 runs (125 atoms): 141 to 354 s each on 16 vCPUs (AMD EPYC, Intel Xeon).", "melt and quench of the insulator on the channel with PET-MAD, 10 runs (300 atoms): 671 to 3,000 s each on 16 vCPUs (AMD EPYC, Intel Xeon).", "r²SCAN relaxation of the stack in our DFT code, 10 runs (300 atoms): 267 to 737 s each on 16 vCPUs (AMD EPYC, Intel Xeon)."]}